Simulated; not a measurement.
{"formula": "MgInGa2", "space_group": "P4/mmm", "property": "optical response and colour of a metal", "method": {"name": "r²SCAN", "program": "dft", "known_error": "In our tests on 21 metals, its reflectance near 633 nm missed the measured one by 4 percentage points in the median, but by 19 to 28 in copper, TiN and AuAl₂, and in an earlier test by 38 in VN."}, "notes": ["The spectrum is that of independent particles, without local fields or spin–orbit coupling. The free electrons' damping isn't calculated, but taken as 0.1 eV. The transitions between bands are smeared by 0.1 eV, and their lifetimes, which would smooth peaks and dips, are left out.", "A reflectance is a flat surface's at normal incidence, and the colour is that of its mirror reflection in daylight. They and ε are means over polarisations. The film is free-standing and has that mean ε, and the sunlight is AM1.5G. The sphere is far smaller than the wavelength, and a value for a range is a mean over photon energy.", "The lowest plasmon is taken as the first energy at which ε₁ rises through zero with an ε₂ under 2, or under 5 if that zero is sharp. The strongest peak of energy loss can lie far higher. Over 8 eV ε₁ often grazes zero, so the plasmon can be many eV wide, and another zero could have counted. Its energy hasn't been tested against measurement."], "values": {"unscreened_plasma_energy_of_free_electrons_eV": 9.59, "least_unscreened_plasma_energy_over_polarisations_eV": 9.42, "polarisation_of_plasmon_and_onset": "none, as they are those of the mean ε", "lowest_plasmon_eV": 12.68, "interband_onset_eV": null, "reflectance_percent": {"450 nm": 87, "550 nm": 85, "633 nm": 88, "650 nm": 88}, "permittivity_at_633_nm": {"ε1": -39, "ε2": 18}, "interband_ε2": {"0.5 eV": 96, "0.75 eV": 122, "1 eV": 76, "1.25 eV": 52, "1.5 eV": 32, "2 eV": 17, "3 eV": 6.9, "5 eV": 1.5}, "plasmonic_quality_−ε1/ε2_at_633_nm": 2.1, "colour_CIELAB": {"L*": 94, "a*": 2, "b*": -1, "C*": 2}, "sunlight_absorbed_by_an_opaque_piece_percent": 12, "daylight_through_a_10_nm_film_percent": 13, "width_of_hyperbolic_range_eV": 0.0, "absorption_of_a_small_sphere_in_water_um2_per_um3": {"400 to 700 nm": 4.5, "700 to 1350 nm": 0.93}, "mean_interband_ε2_from_800_to_2500_nm": 76}, "structure": {"cell": {"a": 4.38, "c": 4.181}, "sites": [["Mg", "1a", 0, 0, 0], ["In", "1c", 0.5, 0.5, 0], ["Ga", "2e", 0, 0.5, 0.5]], "relaxed_in": "r²SCAN", "starting_structure": "a calculated one from the Alexandria database"}, "ground_state": {"method": "r²SCAN", "program": "dft", "energy_above_hull_meV_per_atom": 92, "magnetic_order": "none"}, "notes_on_the_results": {"notes": ["The free electrons' plasma energy is 9.59 eV (9.7 across c and 9.4 along c). With the transitions between bands, the lowest plasmon lies at 12.68 eV, where the mean ε₁ rises through zero and ε₂, with the free electrons' part, is 0.07.", "Up to 8 eV, the mean ε₂ of the transitions between bands has a local peak of 123 at 0.8 eV. It is already over 1 at 0.3 eV, the lowest energy that is looked at, so no onset is given. A clear window, in which it stays under 1 just above the plasmon, is looked for only where the plasmon lies under 5 eV.", "The absorption of a small sphere of it in water has no strong, clear peak between 0.5 and 5 eV, but rises to 52 μm² per μm³ by 5 eV. The sphere's plasmon needs ε₁ near −3.5 and a small ε₂."]}, "run_times": {"this_property": ["r²SCAN single point with independent-particle optics (4 atoms, 686 k-points, 51 bands, k·p interpolation between the k-points): 42 s on 4 vCPUs (AMD EPYC)."]}}